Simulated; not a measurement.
{"formula": "LaAu2GaSi", "space_group": "P4/nmm", "property": "band gap", "method": {"name": "HSE06, without phonons or spin–orbit coupling", "program": "dft", "known_error": "In our tests HSE06 closed several narrow gaps, of up to 0.3 eV, and an optical one of 0.75 eV. A zero can also be false where the real crystal has a lower symmetry."}, "values": {"band_gap_eV": 0.0, "band_gap_with_spin_orbit_eV": null}, "structure": {"origin_choice": 2, "cell": {"a": 4.384, "c": 10.486}, "sites": [["La", "2c", 0.25, 0.25, 0.2444], ["Au", "2a", 0.75, 0.25, 0], ["Au", "2c", 0.25, 0.25, 0.6358], ["Ga", "2b", 0.75, 0.25, 0.5], ["Si", "2c", 0.25, 0.25, 0.8686]], "relaxed_in": "r²SCAN", "starting_structure": "a guess, made by putting other elements into a known structure and scaling its cell"}, "ground_state": {"method": "r²SCAN", "program": "dft", "energy_above_hull_meV_per_atom": 0, "band_gap_eV": 0.0, "band_gap_with_spin_orbit_eV": 0.0, "magnetic_order": "none"}, "notes_on_the_results": {"notes": ["HSE06 with spin–orbit coupling wasn't run, since so plain a metal would have no gap with it either."]}, "run_times": {"this_property": ["HSE06 single point with band energies (10 atoms, 72 k-points, bands at 6 k-points): 30 s on 16 vCPUs (AMD EPYC)."]}}